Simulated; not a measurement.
{"formula": "Sc5Ge3", "space_group": "P6_3/mcm", "property": "relaxed structure and ground state", "method": {"name": "r²SCAN+D4", "program": "dft", "in_general": "The crystal is relaxed with density functional theory in a plane-wave PAW code, using r²SCAN+D4, with spin. That is r²SCAN, a meta-GGA functional, with the D4 correction for dispersion forces. DFT starts from a learned potential's guess (PET-MAD or PET-OMat) where that lies near the starting structure, and from the starting structure too where the guess goes far. A few collinear magnetic orders are tried wherever a moment survives, and the relaxation keeps the starting symmetry unless such an order lowers it. All this is at 0 K, for perfectly ordered crystals, without zero-point energy, spin–orbit coupling or a Hubbard U. D4 adds an attraction between pairs of atoms, whose strength goes by their elements, their numbers of neighbours and their estimated charges, and a term for triples. For many elements the pairs' strength can change abruptly with the number of neighbours, which put steps of up to 40 meV per atom in the energies of their measured crystals as we scaled the cells. Such steps turned up with Be, Na, Mg, K, Ca, Cr, Mn, Fe, Co, Ni, Rb, Sr, Tc, Ru, Pd, In, Sn, Cs, Ba, Eu, Re, Os, Tl and Pb, though seldom with some of them. Smaller ones, of up to about 7 meV per atom, also turned up with some of the other elements, most often Mo and W."}, "structure": {"cell": {"a": 7.915, "c": 5.877}, "sites": [["Sc", "4d", "1/3", "2/3", 0], ["Sc", "6g", 0.2411, 0, 0.25], ["Ge", "6g", 0.607, 0, 0.25]], "relaxed_in": "r²SCAN+D4", "starting_structure": "a calculated one from the Materials Project", "before_relaxation": {"space_group": "P6_3/mcm", "cell": {"a": 7.943, "c": 5.912}, "sites": [["Sc", "4d", "1/3", "2/3", 0], ["Sc", "6g", 0.2408, 0, 0.25], ["Ge", "6g", 0.6067, 0, 0.25]]}}, "values": {"volume_Å3_per_atom": 19.93, "density_g_per_cm3": 4.61, "formation_energy_eV_per_atom": -0.935, "band_gap_eV": 0.0, "magnetic_order": "none"}, "notes_on_the_results": {"notes": ["Relaxed Sc₅Ge₃: space group P6_3/mcm, 16 atoms in the primitive cell, 19.93 Å³ per atom, 4.61 g/cm³", "Neighbours: Sc1 has 6 Ge at 2.85 Å and 8 Sc (2 at 2.94 and 6 at 3.40 Å). Sc2 has 5 Ge (2 at 2.72, 1 at 2.90 and 2 at 3.18 Å) and 10 Sc (2 at 3.30, 4 at 3.40 and 4 at 3.50 Å). Ge has 9 Sc at 2.72 to 3.18 Å. The shortest Ge–Ge distance is 3.39 Å.", "Formation energy: −0.935 eV per atom, from hcp Sc (space group P6_3/mmc, ferromagnetic in r²SCAN+D4, unlike the real metal; the moments lower it by about 40 meV per atom) and Ge (space group Fd-3m).", "Magnetism: no moments. No lower state came from starting with parallel or opposed spins.", "Band gap (r²SCAN+D4): none, so it is a metal. The density of states at the Fermi level, averaged over about 0.1 eV, is 0.54 per eV per atom."]}, "run_times": {"this_calculation": ["r²SCAN+D4 single point, 7 runs (16 atoms): from 27 s to 2.0 min (both of those: 150 k-points, spin-polarised, light settings) on 4 vCPUs (Intel Xeon), summing to 6.5 min.", "r²SCAN+D4 single point, 4 runs: from 8 s (16 atoms, 441 k-points) to 43 s (32 atoms, 75 k-points, spin-polarised, light settings) on 16 vCPUs (AMD EPYC), summing to 1.7 min.", "r²SCAN+D4 relaxation (16 atoms, 175 k-points, 4 steps): 6 s on 16 vCPUs (AMD EPYC).", "r²SCAN+D4 single point with band energies (16 atoms, 175 k-points, bands at 92 k-points): 12 s on 16 vCPUs (AMD EPYC).", "Together these used 58 vCPU-minutes."]}}